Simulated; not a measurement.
{"formula": "C7H15N3O6", "space_group": "P1", "property": "relaxed structure and formation energy", "method": {"name": "r²SCAN+rVV10", "program": "dft", "known_error": "On molecular and organic crystals with hydrogen in our tests, none with a Hubbard U, it put 14 formation energies 0.1 eV per atom below their measured enthalpies, and made volumes 5% too small, on average. Its competing phases and elements may have used any of our builds. Put on one zero, their energies agreed within 0.13 meV per atom in nine of ten, but about one magnetic run in fifty ended in another state."}, "notes": ["The hull is built from a list of measured and predicted phases of these elements, in the same method. Most of those were relaxed by a learned potential and then loosely by DFT, which in a few left the potential's cell as it was.", "The formation energy leaves out zero-point energy, which matters with so much hydrogen, and in our tests those of compounds rich in N–H bonds lay 0.06 to 0.19 eV per atom below their measured enthalpies.", "The cohesive energy is relative to free atoms, and not to free molecules.", "An organic compound can lie far above the hull and still keep, since its bonds change only over high barriers.", "The groups are judged by their atoms' distances, and leave out bonds to metals.", "A label such as C1 counts that element's sites, in the structure's order.", "The formation energy is relative to graphite, H₂ molecules, O₂ molecules and N₂ molecules.", "Our list of phases has no other structure of this formula, so none was compared.", "In a crystal of molecules, the gap in r²SCAN+rVV10 was typically 35 to 45% narrower than by G₀W₀ in our tests."], "structure": {"cell": {"a": 4.691, "b": 7.338, "c": 8.365, "alpha": 114.17, "beta": 90.57, "gamma": 105.3}, "sites": [["C", "1a", 0, 0, 0], ["C", "1a", 0.0414, 0.7876, 0.8958], ["C", "1a", 0.1195, 0.1579, 0.9216], ["C", "1a", 0.287, 0.6884, 0.3113], ["C", "1a", 0.3389, 0.4883, 0.1766], ["C", "1a", 0.5007, 0.8755, 0.2957], ["C", "1a", 0.9243, 0.0839, 0.7477], ["H", "1a", 0.0556, 0.6856, 0.2917], ["H", "1a", 0.1272, 0.064, 0.1311], ["H", "1a", 0.2032, 0.2045, 0.4383], ["H", "1a", 0.2355, 0.8017, 0.5763], ["H", "1a", 0.2561, 0.555, 0.4912], ["H", "1a", 0.3486, 0.1633, 0.8963], ["H", "1a", 0.4456, 0.8674, 0.1656], ["H", "1a", 0.5713, 0.7587, 0.5367], ["H", "1a", 0.5704, 0.0964, 0.5451], ["H", "1a", 0.5932, 0.6446, 0.861], ["H", "1a", 0.7282, 0.8645, 0.3061], ["H", "1a", 0.7663, 0.9887, 0.0158], ["H", "1a", 0.8191, 0.4765, 0.7945], ["H", "1a", 0.8826, 0.2352, 0.4337], ["H", "1a", 0.911, 0.3898, 0.0609], ["O", "1a", 0.0935, 0.3007, 0.4387], ["O", "1a", 0.2942, 0.7708, 0.8655], ["O", "1a", 0.4837, 0.0703, 0.4245], ["O", "1a", 0.5799, 0.454, 0.1904], ["O", "1a", 0.7441, 0.181, 0.7395], ["O", "1a", 0.9434, 0.9184, 0.6236], ["N", "1a", 0.1139, 0.3633, 0.0468], ["N", "1a", 0.3443, 0.7017, 0.4917], ["N", "1a", 0.7991, 0.6236, 0.8495]], "relaxed_in": "r²SCAN+rVV10", "before_relaxation": {"source": "a measured one from the Crystallography Open Database", "space_group": "P1", "cell": {"a": 4.755, "b": 7.512, "c": 8.563, "alpha": 115.69, "beta": 90.27, "gamma": 104.96}, "sites": [["C", "1a", 0, 0, 0], ["C", "1a", 0.0446, 0.7889, 0.8982], ["C", "1a", 0.1206, 0.1525, 0.9236], ["C", "1a", 0.2866, 0.684, 0.3114], ["C", "1a", 0.3401, 0.4848, 0.175], ["C", "1a", 0.4973, 0.8702, 0.3015], ["C", "1a", 0.9289, 0.0796, 0.7504], ["H", "1a", 0.0813, 0.6794, 0.2942], ["H", "1a", 0.1003, 0.0514, 0.1082], ["H", "1a", 0.2123, 0.2194, 0.4452], ["H", "1a", 0.2453, 0.7834, 0.5632], ["H", "1a", 0.2693, 0.5774, 0.4872], ["H", "1a", 0.3123, 0.1554, 0.9022], ["H", "1a", 0.4563, 0.8604, 0.1892], ["H", "1a", 0.5163, 0.7434, 0.5202], ["H", "1a", 0.5553, 0.0934, 0.5292], ["H", "1a", 0.6343, 0.6424, 0.8622], ["H", "1a", 0.6983, 0.8694, 0.3192], ["H", "1a", 0.7903, 0.9874, 0.0082], ["H", "1a", 0.8243, 0.5094, 0.8142], ["H", "1a", 0.9443, 0.2604, 0.4562], ["H", "1a", 0.9493, 0.3874, 0.0602], ["O", "1a", 0.1106, 0.3022, 0.4465], ["O", "1a", 0.2934, 0.771, 0.8674], ["O", "1a", 0.4721, 0.0601, 0.4323], ["O", "1a", 0.5788, 0.4525, 0.1862], ["O", "1a", 0.7714, 0.1857, 0.7402], ["O", "1a", 0.9319, 0.9068, 0.6302], ["N", "1a", 0.1149, 0.3584, 0.0491], ["N", "1a", 0.3413, 0.6974, 0.4888], ["N", "1a", 0.8073, 0.6273, 0.856]]}}, "values": {"formation_energy_eV_per_atom": -0.584, "energy_above_hull_meV_per_atom": 120, "cohesive_energy_eV_per_atom": 4.47, "band_gap_eV": 5.0, "gap_is_direct": false, "least_direct_gap_eV": 5.04, "density_g_per_cm3": 1.57, "volume_Å3_per_atom": 8.1, "magnetic_order": "none", "covalent_groups_of_non_metals_per_formula_unit": {"C7H13N3O5": 1, "H2O": 1}, "dimensions_of_bonding": 0, "is_polar": true, "nearest_neighbours_Å": {"H–O": 0.97, "H–N": 1.02, "C–H": 1.09, "C–O": 1.24}, "neighbours": {"C1": "2 H at 1.09 Å (108° apart) and 2 C at 1.51 and 1.54 Å (C–C–C 114°)", "C2 and C5": "1 O at 1.24 Å, 1 N at 1.33 to 1.34 Å (O–C–N 123 to 125°) and 1 C at 1.51 to 1.52 Å", "C3 and C4": "1 H at 1.09 Å, 1 N at 1.45 to 1.49 Å and 2 C at 1.52 to 1.54 Å", "C6": "2 H at 1.09 and 1.10 Å (108° apart), 1 O at 1.42 Å and 1 C at 1.53 Å (O–C–C 113°)", "C7": "2 O at 1.26 Å (124° apart) and 1 C at 1.52 Å", "H1, H2, H6, H7, H11 and H12": "1 C at 1.09 to 1.10 Å", "H3 and H14": "1 O at 0.97 to 0.98 Å, facing 1 O at 1.82 to 1.92 Å (O–H···O 165 to 171°)", "H4, H8, H10, H13 and H15": "1 N at 1.02 to 1.04 Å, facing 1 O at 1.77 to 1.95 Å (N–H···O 153 to 165°)", "H5": "1 N at 1.04 Å, facing 1 O at 1.68 Å (N–H···O 166°)", "H9": "1 O at 1.01 Å, facing 1 O at 1.60 Å (O–H···O 169°)", "O1": "2 H at 0.97 and 0.98 Å (109° apart)", "O2, O4, O5 and O6": "1 C at 1.24 to 1.26 Å", "O3": "1 H at 1.01 Å and 1 C at 1.42 Å", "N1": "1 H at 1.02 Å and 2 C at 1.34 and 1.45 Å (C–N–C 121°)", "N2": "3 H at 1.04 Å and 1 C at 1.49 Å", "N3": "2 H at 1.02 Å (120° apart) and 1 C at 1.33 Å"}, "lowest_mixture_of_other_formulas": [{"formula": "(NH4)2CO3·H2O", "space_group": "Pnma", "share_of_atoms": 0.823, "formation_energy_eV_per_atom": -0.855, "structure_is_from": "OQMD"}, {"formula": "C", "share_of_atoms": 0.177}], "energy_above_that_mixture_meV_per_atom": 120}, "measured": ["Measured at 105 K: a = 4.755 Å, b = 7.512 Å, c = 8.563 Å, α = 115.69°, β = 90.27° and γ = 104.96° (Acta Crystallographica C, 2008; COD 2016490). The relaxed volume is 4.8% smaller. In the measured cell, the relaxed fractional coordinates put every atom but H within 0.13 Å of its measured place, and every H within 0.31 Å. A measured place of H is often rough, above all where it was found with X-rays, which hardly see H and put it too near the atom that it is bonded to.", "Measured: volume 8.51 Å³/atom (105 K, diffraction)."], "notes_on_the_results": {"notes": ["DFT reaches this structure both by itself and after a learned potential has taken the relaxation's first steps. No distortion of lower symmetry was looked for, except any that an order of spins or orbitals brings, so the crystal may be unstable against one.", "The strongest bonds, judged by their lengths, form separate C₇H₁₃O₅N₃ and H₂O groups, and the shortest contact between those is H–O at 1.60 Å. That joins two of one kind of part, and not parts of different kinds. Between atoms other than H it is O–O at 2.60 Å.", "No moments survive from a start with parallel spins.", "The band gap is indirect, from the zone-boundary point k = (0.5, 0, 0) to the zone-boundary point k = (0.5, −0.5, 0). The least direct gap lies at a point near k = (−0.47, 0.23, 0.32). Here k is in the reciprocal axes of the conventional cell."]}, "run_times": {"relaxation_and_ground_state": ["The learned potential PET-MAD, first guess at the structure, which DFT may not use (31 atoms): 33 s on 4 vCPUs (AMD EPYC).", "r²SCAN+rVV10 single point, 2 runs (31 atoms, 36 k-points, spin-polarised): 9 to 11 s each on 16 vCPUs (AMD EPYC).", "r²SCAN+rVV10 relaxation, 4 runs (31 atoms): from 14 s (30 k-points, 7 steps) to 24 s (36 k-points, 13 steps) on 16 vCPUs (AMD EPYC), summing to 71 s.", "r²SCAN+rVV10 single point with band energies, 2 runs (31 atoms, 45 k-points): 13 s (bands at 153 k-points) and 14 s (bands at 67 k-points) on 16 vCPUs (AMD EPYC).", "Together these used 34 vCPU-minutes."]}}